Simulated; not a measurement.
{"formula": "BiGaCr2S6", "space_group": "P2_1/m", "property": "magnetic ordering temperature, exchange couplings and magnons", "method": {"name": "r²SCAN fit to collinear orders' energies, with a classical Monte Carlo", "program": "The DFT code and UppASD 6.0.2", "known_error": "On insulators in our tests, it came within a quarter of the measured ordering temperature for 8 of 17, and was mostly too high."}, "notes": ["The couplings are from the energies of collinear orders, with the relaxed crystal held. 20 runs were made, in cells of up to 40 atoms. The k-meshes have 16 to 32 points.", "The magnons are from linear spin-wave theory without anisotropy.", "The Curie–Weiss temperature is much rougher than an ordering temperature, and can have the wrong sign where couplings compete.", "A coupling's neighbours are the number of such pairs that an atom of its first site has, on average.", "The model lacks the coupling between spins two steps apart along a row of neighbours that repeats every 3.65 Å. Where other fits of ours had such a coupling, it made 23 of 149 otherwise stable orders unstable, so a spiral isn't ruled out for the crystal.", "With the same couplings, quantum spins S would have mean-field and Curie–Weiss temperatures (S + 1)/S times as large as these classical ones.", "For Cr, Mn, Fe and Ni, r²SCAN's couplings are about 1.2 to 2.2 times too strong (judging by Alaei et al., arXiv:2504.15764). Classical spins order too low, which partly hides that in the temperature.", "An element's sites are numbered as they come in the structure.", "The values leave out spin–orbit coupling.", "The remaining notes are on the crystal's structure and ground state.", "With spin–orbit coupling a gap in r²SCAN is usually too narrow, so it needn't be nearer the real one than the gap without.", "r²SCAN can choose the wrong magnetic order, or give one to a crystal that really has none."], "caution": "The crystal's structure or ground state is in some doubt; see the notes after the results.", "structure": {"cell": {"a": 10.769, "b": 3.654, "c": 11.616, "beta": 115.67}, "sites": [["Bi", "2e", 0.0894, 0.25, 0.3681], ["Ga", "2e", 0.6587, 0.25, 0.9042], ["Cr", "2e", 0.244, 0.25, 0.764], ["Cr", "2e", 0.4569, 0.25, 0.3583], ["S", "2e", 0.0412, 0.25, 0.8035], ["S", "2e", 0.249, 0.25, 0.1498], ["S", "2e", 0.4499, 0.25, 0.7216], ["S", "2e", 0.6396, 0.25, 0.5684], ["S", "2e", 0.649, 0.25, 0.0928], ["S", "2e", 0.8549, 0.25, 0.3911]], "relaxed_in": "r²SCAN", "starting_structure": "a calculated one from the Open Quantum Materials Database"}, "values": {"neel_temperature_K": 98, "mean_field_temperature_K": 199, "curie_weiss_temperature_K": 166, "model_keeps_the_order": true, "magnon_bandwidth_meV": 59, "fastest_magnon_speed_km_per_s": 2.1, "slowest_magnon_speed_km_per_s": 0.9, "mean_spins_with_what_they_induce_μB": {"Cr1": 3.0, "Cr2": 3.0}, "chief_couplings": [{"pair": "Cr2–Cr2", "distance_Å": 3.52, "neighbours": 2, "spins": "parallel", "J_meV": 9.4}, {"pair": "Cr2–Cr2", "distance_Å": 3.65, "neighbours": 2, "spins": "parallel", "J_meV": 14.6}, {"pair": "Cr1–Cr1", "distance_Å": 3.65, "neighbours": 2, "spins": "parallel", "J_meV": 12.9}, {"pair": "Cr1–Cr1", "distance_Å": 6.13, "neighbours": 2, "spins": "opposed", "J_meV": 1.3}, {"pair": "Cr1–Cr1", "distance_Å": 6.37, "neighbours": 2, "spins": "parallel", "J_meV": -0.23}, {"pair": "Cr1–Cr2", "distance_Å": 4.44, "neighbours": 2, "spins": "parallel", "J_meV": 3.4}, {"pair": "Cr1–Cr2", "distance_Å": 6.07, "neighbours": 1, "spins": "parallel", "J_meV": 0.13}, {"pair": "Cr1–Cr2", "distance_Å": 6.26, "neighbours": 1, "spins": "opposed", "J_meV": -1.4}, {"pair": "Cr1–Cr2", "distance_Å": 7.08, "neighbours": 2, "spins": "parallel", "J_meV": -0.48}, {"pair": "Cr1–Cr2", "distance_Å": 7.25, "neighbours": 2, "spins": "opposed", "J_meV": -0.6}, {"pair": "Cr1–Cr2", "distance_Å": 7.28, "neighbours": 2, "spins": "parallel", "J_meV": 0.9}]}, "ground_state": {"method": "r²SCAN", "program": "dft", "energy_above_hull_meV_per_atom": 4, "magnetic_order": "antiferromagnetic"}, "notes_on_the_results": {"notes": ["They are fitted to E = −Σ J e·e over pairs of unit vectors, so a positive J favours parallel spins. There are 11 couplings, out to 7.3 Å, which take in those of longer bonds. The fit has no separate term for 2 bonds within that reach. The fit misses the energies by 0.07 meV per spin, where those energies span 37 meV per spin.", "All of one atom's couplings add up to: Cr1 +32.8, Cr2 +58.2 meV. In such a sum each counts as positive where it favours this order. In the model, parallel spins lie 1.3 meV per spin above this order, with the structure held.", "In the model this order is stable against every small turn, so no spiral, canting or other order lies lower.", "The remaining notes are on the crystal's structure and ground state.", "The ground state's band edges weren't searched for again with spin–orbit coupling, so its gap with that may be too wide.", "Without a U, the gap in r²SCAN of a compound with moments on an open d shell can be several times too narrow."]}, "run_times": {"this_property": ["r²SCAN single point, 20 runs (spin-polarised): from 9 s (20 atoms, 32 k-points) to 35 s (40 atoms, 18 k-points) on 16 vCPUs (AMD EPYC), summing to 5.8 min.", "UppASD, classical Heisenberg Monte Carlo temperature scan with the model's ground state and spin waves (8 spins and 60 couplings per cell, supercells of some thousands of spins): 41 s on 16 vCPUs (AMD EPYC).", "Together these used 1.7 vCPU-hours."]}}